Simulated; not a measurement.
{"formula": "ScNiAs", "space_group": "Pnma", "property": "band gap", "method": {"name": "HSE06, without phonons or spin–orbit coupling", "program": "dft", "known_error": "In our tests HSE06 closed several narrow gaps, of up to 0.3 eV, and an optical one of 0.75 eV. A zero can also be false where the real crystal has a lower symmetry."}, "caution": "The crystal's structure or ground state is in some doubt; see the notes after the results.", "structure": {"cell": {"a": 6.523, "b": 3.862, "c": 7.217}, "sites": [["Sc", "4c", 0.0203, 0.25, 0.1908], ["Ni", "4c", 0.1371, 0.25, 0.5614], ["As", "4c", 0.2613, 0.25, 0.8832]], "relaxed_in": "r²SCAN", "starting_structure": "a calculated one from the Open Quantum Materials Database"}, "values": {"band_gap_eV": 0.0}, "ground_state": {"method": "r²SCAN", "program": "dft", "energy_above_hull_meV_per_atom": 0, "band_gap_eV": 0.0, "magnetic_order": "none"}, "notes_on_the_results": {"notes": ["The valence and conduction bands overlap, by at least 0.05 eV.", "The remaining notes are on the crystal's structure and ground state.", "The ground state's bands, in r²SCAN, touch or overlap only slightly, and that functional can close a real gap."]}, "run_times": {"this_property": ["HSE06 single point with band energies (12 atoms, 108 k-points, bands at 9 k-points): 43 s on 16 vCPUs (AMD EPYC)."]}}